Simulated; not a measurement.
{"title": "Ag dissolved in β-W", "series": ["Ag in elemental metals, between the sites", "Ag in elemental metals, on the host's site", "Guests in β-W, between the sites", "Guests in β-W, on the host's site"], "method": "Plane-wave PAW DFT in our DFT code, in a neutral periodic cell of the ideal crystal, of fixed size, at 0 K, with no zero-point energy or spin–orbit coupling. The learned potential PET-OMat-S 1.0 proposed starting structures, and gives none of the values. r²SCAN relaxed them with quicker settings: a 2×2×2 k-mesh, a smearing of 0.2 eV, coarser grids, larger cores for a host's late metals, and plane waves that fade out around 390 eV. r²SCAN's energies are single points at those structures, on a 5×5×5 mesh (interpolated from a coarser one) with that cutoff at 450 eV and a search for lower electronic and magnetic states, and are extrapolated from a smearing of 0.1 eV to none. PBEsol, RPBE and optB86b-vdW gave single points on the coarse mesh, with spin only where r²SCAN has moments and with those structures stretched to each one's own lattice, and take r²SCAN's correction for the mesh.", "definitions": "A solution energy is that of putting one guest atom in the crystal, and is positive where that costs energy. The guest comes from face-centred cubic Ag. A removed host atom joins the host. A relaxation volume is by how much the defect would swell a free crystal, from the cell's pressure. The strain energy is roughly what that swelling would take off the solution energy, and hasn't been taken off. A route's highest saddle includes the making of any vacancy, and so is its activation energy in equilibrium, along its easiest direction. Routes and sites that aren't listed aren't compared, and may be lower.", "known_errors": "These solution energies haven't been checked against measurements. Fast diffusers' activation energies in Ti and Zr were on average 24% off the measured ones. That misses our mark for the values. In metals, solutes' activation energies by vacancies were on average 6% off the measured ones, and their differences 74%. That misses our mark for the differences. In tests, a final mesh 1.6 times as dense moved 9 solution energies by 0.03 eV on average (0.9% of their size, and 0.06 eV at most). Cells of twice the size moved 15 solution energies by 0.05 eV on average (1.4% of their size, and 0.19 eV at most). VASP in our DFT code's place moved 9 solution energies by 0.01 eV on average (0.3% of their size, and 0.03 eV at most).", "host": {"name": "β-W", "structure": "A15 (the β phase)", "space_group": "Pm-3n (223)", "r²SCAN lattice constants, Å": [5.054, 5.054, 5.054], "r²SCAN bulk modulus, GPa": 314, "supercell": "128 sites, at least 14.29 Å from their images"}, "sites": {"on the W site": {"solution energy, eV": {"r²SCAN": 2.31, "PBEsol": 1.96, "RPBE": 2.22, "optB86b-vdW": 2.04}, "agreement": "r²SCAN, PBEsol, RPBE and optB86b-vdW put it from 1.96 to 2.31 eV, a spread of 15% of r²SCAN's value.", "in r²SCAN": {"guest's nearest atoms' distances, Å": {"W": [2.84, 2.84, 2.84, 2.84, 2.84, 2.84, 2.84, 2.84, 2.84, 2.84, 2.84, 2.84]}, "guest's Bader charge, e": -0.78, "guest's Bader volume, Å³": 16.2, "guest's moment, μB": 0.0, "relaxation volume, Å³": -0.8, "those distances in the perfect crystal, Å": {"W": [2.83, 2.83, 2.83, 2.83, 2.83, 2.83, 2.83, 2.83, 2.83, 2.83, 2.83, 2.83]}, "guest's distance from the site, Å": 0.0, "largest move of a host atom, Å": 0.01, "strain energy of the fixed cell, eV": 0.0, "atoms around the guest (x y z from it, Å)": "W -2.54 -1.27 0.00; W -2.54 1.27 0.00; W 0.00 -2.54 -1.27; W 2.54 -1.27 0.00; W 2.54 1.27 0.00; W 0.00 -2.54 1.27; W -1.27 0.00 -2.54; W 0.00 2.54 -1.27; W 1.27 0.00 -2.54; W 0.00 2.54 1.27; W 1.27 0.00 2.54; W -1.27 0.00 2.54", "each Wyckoff site's energy over the lowest, with the quicker settings, eV": [["2a", 0.0], ["6c", 0.69]]}}, "added, as an interstitial": {"solution energy, eV": {"r²SCAN": 9.76, "PBEsol": 9.29, "RPBE": 9.23, "optB86b-vdW": 9.16}, "agreement": "r²SCAN, PBEsol, RPBE and optB86b-vdW put it from 9.16 to 9.76 eV, a spread of 6% of r²SCAN's value.", "in r²SCAN": {"form": "The guest lies off the sites, 1.78 Å from the nearest.", "guest's nearest atoms' distances, Å": {"W": [2.36, 2.36, 2.36, 2.45, 2.46]}, "guest's Bader charge, e": -0.89, "guest's Bader volume, Å³": 15.1, "guest's moment, μB": 0.0, "relaxation volume, Å³": 23.4, "atoms around the guest (x y z from it, Å)": "W 1.64 -0.01 1.69; W -0.03 1.68 -1.66; W -1.69 -1.65 0.01; W 1.40 -1.43 -1.42; W -1.44 1.41 1.42; W 2.51 1.26 -1.28; W 1.23 2.53 1.30; W 1.27 -2.54 1.26; W -1.28 -1.29 -2.52; W -2.56 1.29 -1.24; W -1.31 -1.26 2.54", "strain energy of the fixed cell, eV": 0.26}}}, "compared": {"lowest of these sites": {"r²SCAN": "W site", "PBEsol": "W site", "RPBE": "W site", "optB86b-vdW": "W site"}, "each route's highest saddle over the guest on its lowest site, eV": {"as an interstitial": {"r²SCAN": 7.86, "PBEsol": 7.75, "RPBE": 7.44, "optB86b-vdW": 7.54}, "by vacancies": {"r²SCAN": 6.52, "PBEsol": 6.48, "RPBE": 6.01, "optB86b-vdW": 6.22}}, "lowest of these routes": {"r²SCAN": "by vacancies", "PBEsol": "by vacancies", "RPBE": "by vacancies", "optB86b-vdW": "by vacancies"}}, "run_times": ["r²SCAN relaxation of the perfect supercell, in our DFT code (128 atoms): 149 s on 16 vCPUs (AMD EPYC).", "r²SCAN single points at the full cutoff, on the fine mesh with a search for lower electronic states, and on the coarse mesh, in our DFT code, 4 runs (128 to 129 atoms): 1,072 to 3,564 s each on 16 vCPUs (AMD EPYC, Intel Xeon, Intel Xeon Platinum 8488C).", "single points in PBEsol, RPBE, optB86b-vdW, in our DFT code, 3 runs (128 to 129 atoms): 197 to 772 s each on 8 vCPUs (AMD EPYC, AMD EPYC 9755, Intel Xeon).", "relaxations of a reference crystal or molecule in each functional, in our DFT code, 6 runs (1 to 8 atoms): 5 to 18 s each on 8 vCPUs (AMD EPYC, Intel Xeon).", "a search for single sites' forms with the learned potential PET-OMat-S 1.0, which only proposes structures (128 atoms): 88 s on 4 vCPUs (AMD EPYC).", "r²SCAN relaxations of one site, in our DFT code (128 atoms): 676 s on 8 vCPUs (Intel Xeon).", "a search for forms and paths with the learned potential PET-OMat-S 1.0, which only proposes structures (129 atoms): 416 s on 8 vCPUs (Intel Xeon).", "a stretch of the search for the lowest path, which is many r²SCAN relaxations and elastic bands, in our DFT code, 4 runs (129 atoms): 195 to 6,044 s each on 16 vCPUs (Intel Xeon)."]}